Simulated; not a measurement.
{"formula": "Ba6AsN2Br3", "space_group": "C2/m", "property": "electric field gradients and quadrupole couplings", "method": {"name": "r²SCAN+rVV10", "program": "dft", "known_error": "In our tests on 74 crystals, 83 quadrupole couplings of various elements lay typically 10% from the measured ones, and within 25% four times in five, though small ones can be far off."}, "notes": ["The gradients are for atoms at rest. Vzz is the tensor's principal value of largest size. A coupling is the size of eQVzz/h, for the isotope's tabulated quadrupole moment Q (Stone, IAEA, INDC(NDS)-0833, 2021). A site's number counts its element's sites in the structure's order.", "The remaining notes are on the crystal's structure and ground state.", "The gap in r²SCAN+rVV10 is typically 20 to 30% too narrow, by our tests."], "structure": {"cell": {"a": 7.443, "b": 12.927, "c": 8.292, "beta": 107.82}, "sites": [["Ba", "4i", 0.3068, 0, 0.8073], ["Ba", "8j", 0.2514, 0.1864, 0.1949], ["As", "2a", 0, 0, 0], ["N", "4g", 0, 0.3316, 0], ["Br", "2d", 0, 0.5, 0.5], ["Br", "4h", 0, 0.156, 0.5]], "relaxed_in": "r²SCAN+rVV10", "starting_structure": "a calculated one from the Alexandria database"}, "values": {"sites": {"Ba1": {"Vzz_1e21_V_per_m2": 4.31, "asymmetry": 0.15, "isotope": "137Ba", "quadrupole_coupling_size_MHz": 24.6, "highest_NQR_line_MHz": 12.4}, "Ba2": {"Vzz_1e21_V_per_m2": 3.62, "asymmetry": 0.16, "isotope": "137Ba", "quadrupole_coupling_size_MHz": 20.6, "highest_NQR_line_MHz": 10.4}, "As": {"Vzz_1e21_V_per_m2": 3.77, "asymmetry": 0.03, "isotope": "75As", "quadrupole_coupling_size_MHz": 28.3, "highest_NQR_line_MHz": 14.2}, "N": {"Vzz_1e21_V_per_m2": 0.46, "asymmetry": 0.1, "isotope": "14N", "quadrupole_coupling_size_MHz": 0.227, "highest_NQR_line_MHz": 0.176}, "Br1": {"Vzz_1e21_V_per_m2": -4.55, "asymmetry": 0.05, "Vzz_axis": "at 52° to its shortest bond (to Ba)", "isotope": "79Br", "quadrupole_coupling_size_MHz": 34.0, "highest_NQR_line_MHz": 17.0}, "Br2": {"Vzz_1e21_V_per_m2": -2.75, "asymmetry": 0.8, "Vzz_axis": "along b", "isotope": "79Br", "quadrupole_coupling_size_MHz": 20.5, "highest_NQR_line_MHz": 11.3}}}, "ground_state": {"method": "r²SCAN+rVV10", "program": "dft", "energy_above_hull_meV_per_atom": 28, "magnetic_order": "none"}, "notes_on_the_results": {"notes": ["By Löwdin's projections, Br1's p orbital along the axis of Vzz holds 1.83 electrons, and the two across it 1.79 each on average; Br2's p orbital along the axis of Vzz holds 1.82 electrons, and the two across it 1.80 each on average. These counts move charge from anions to cations, so they compare only between sites with like neighbours, and to about 0.03 electron. In our tests an imbalance of under 0.2 electron followed the gradient poorly."]}, "run_times": {"this_property": ["r²SCAN+rVV10 single point with electric field gradients (12 atoms, 100 k-points): 5 s on 16 vCPUs (AMD EPYC).", "r²SCAN+rVV10 single point (12 atoms, 100 k-points): 21 s on 16 vCPUs (Intel Xeon).", "Together these used 6.9 vCPU-minutes."]}}